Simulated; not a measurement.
{"material": "amorphous SiO₂/largely crystalline HfO₂ with an oxide layer of 75% In and 25% V", "family": "dipole layers between amorphous silica and largely crystalline hafnia", "design": {"dopant": "In", "codopant": "V", "share": 25}, "added_cations_1e14_per_cm2": {"In": 5.44, "V": 1.81}, "method": "Learned potentials made this structure. NEP89 quenched the two films, and PET-MAD relaxed them, and then, with every mass set to 25 u, melted the middle of the stack at 5000 K, held it at 3200 K for 4.5 ps, cooled it to 1400 K in 9 ps and then to 100 K, and relaxed it. r²SCAN at 500 eV (PAW, Γ point, dipole correction) then relaxed it for up to 12 steps, towards 0.12 eV/Å. Atoms tagged 0 stayed where the potentials put them, and those tagged 2 moved as one body. The undoped stacks' and crystalline oxides' values were calculated beforehand in the DFT code, with the same PAW files. A threshold shift is the vacuum step of a blank, which is the same stack with a layer of HfO₂, less this stack's.", "check_against_measurements": "This method missed its check: for six elements, differences between mean shifts were 0.32 V off, where 0.25 was allowed and predicting no change gives 0.44. That supports a large change's direction, and not its size. The other quantities are unchecked. No measured shift was compared for In. No measured shift was compared for V.", "limits": "There is no silicon channel, gate metal or fixed charge, and the layer was put at the interface by hand. The potentials have no explicit long-range electrostatics. PET-MAD's energies favour large dipoles more than r²SCAN's do, so it probably exaggerates differences between layers. The slab's free faces can set its gap. The melt's height is fixed by an assumed volume for each oxide, which the added thickness mostly repeats.", "note": "This is one small glass. Its step scatters from glass to glass by 0.6 to 1.2 V, depending on the layer, so only the mean of many is a prediction. A state's shares are as the DFT code divides it among the atoms, and another division would give other shares.", "zero_of_the_shifts": "The blank only adds HfO₂ to HfO₂, which should shift nothing, yet its vacuum step lies 0.26 ± 0.05 V from that of the stack with no layer, for an unknown cause. So the zero of these shifts is unsure by about that much, and those from the blank were mostly more negative than the measured ones. This layer's mean shift is negative from the blank and positive from the stack with no layer, so the calculation doesn't show which way it moves a threshold.", "threshold_shift_of_all_cells_V": {"mean": -0.093, "standard_error": 0.066, "cells": 123, "mean_from_the_stack_with_no_layer": 0.174}, "r2SCAN": {"vacuum_step_hafnia_less_silica_eV": -0.378, "slab_gap_eV": 2.415, "highest_filled_state_shares": {"O": 0.95, "Si": 0.0, "Hf": 0.04, "In": 0.0, "V": 0.0}, "lowest_empty_state_shares": {"O": 0.26, "Si": 0.0, "Hf": 0.03, "In": 0.01, "V": 0.7}, "threshold_shift_V": -1.312, "largest_force_left_eV_per_angstrom": 0.256, "dopants": {"In": {"effective_coordination_number": 4.43, "oxygen_bond_angstrom": 2.114, "share_of_its_oxygens_on_Si": 0.27, "share_of_its_oxygens_on_Hf": 0.68}, "V": {"effective_coordination_number": 4.11, "oxygen_bond_angstrom": 1.765, "share_of_its_oxygens_on_Si": 0.22, "share_of_its_oxygens_on_Hf": 0.78}}, "Si_O_Si_bridges": 41, "oxygens_on_one_Si": 13, "O_O_bonds": 0}, "structure_from_the_learned_potentials": {"cell_angstrom": [10.5, 10.5, 29.0], "elements": "O O O O O O O O O Si O O Si Si O Si Si Si O O O O O O O Si O O O O O Si O O O O O O O O O O Si Si Si O Si O O O Si O O O Si Si O O Si Si Si O Si O Si Si O O Si O Si Si O Hf O O O O O O O Hf Hf O O O Hf Hf O Hf O O O Hf Hf O Hf O O O Hf O O O O O O Hf O O O O Hf O O Hf O Hf Hf O O O O Hf O Hf O O O O O Hf O Hf Hf O Hf Hf O Hf O Hf O O O In O V O V In O In O O O O In O O In O O O In O", "tags": "1001000100101011101011011101100011011110001100100000001011101111101100002221211212211121211222111111121212112122211111221221121112222212212221221111111111111111111111", "positions_angstrom": [[0.995, 8.712, 14.039], [7.977, 2.748, 6.738], [0.426, 9.484, 7.32], [6.54, 10.06, 16.07], [2.584, 2.646, 5.61], [4.185, 0.449, 6.071], [9.515, 9.741, 5.133], [2.436, 7.798, 11.476], [2.039, 4.202, 7.636], [7.746, 1.691, 7.933], [3.495, 6.836, 15.565], [6.371, 1.012, 7.476], [2.49, 1.865, 9.207], [0.568, 9.525, 5.694], [6.487, 0.985, 18.278], [5.401, 5.42, 9.44], [1.568, 6.398, 11.386], [9.56, 9.828, 8.108], [7.027, 9.239, 9.666], [1.297, 8.131, 5.196], [8.508, 6.148, 9.998], [4.038, 2.286, 9.541], [8.597, 4.931, 5.496], [8.438, 8.263, 11.684], [7.694, 2.251, 9.449], [4.738, 2.893, 10.919], [0.085, 3.268, 6.108], [7.988, 5.933, 12.587], [5.793, 6.988, 9.649], [8.351, 9.051, 7.352], [9.152, 0.88, 7.938], [5.559, 10.349, 6.729], [8.331, 1.643, 16.455], [10.479, 6.663, 11.578], [2.138, 6.81, 7.372], [1.416, 1.955, 10.271], [9.62, 9.426, 9.662], [6.128, 2.217, 11.424], [1.981, 5.584, 12.744], [9.245, 4.48, 8.08], [2.243, 1.184, 7.762], [7.773, 6.522, 7.447], [8.868, 6.693, 11.489], [3.681, 8.781, 11.849], [9.147, 3.828, 6.572], [1.614, 5.299, 5.313], [6.853, 1.048, 16.652], [8.038, 7.598, 5.111], [1.598, 0.23, 5.36], [6.657, 4.666, 8.707], [1.607, 3.85, 6.118], [4.051, 5.562, 8.63], [10.165, 6.702, 6.476], [6.602, 9.758, 5.59], [7.692, 1.886, 11.021], [1.216, 6.734, 6.037], [4.33, 1.078, 14.174], [3.8, 2.533, 12.202], [5.596, 8.603, 9.377], [2.69, 1.112, 6.193], [8.903, 2.145, 13.576], [3.148, 10.278, 12.224], [8.298, 9.439, 10.616], [4.51, 9.042, 10.481], [3.169, 1.193, 13.008], [8.066, 5.465, 8.628], [5.009, 4.494, 10.741], [8.012, 0.335, 11.331], [8.619, 6.443, 6.074], [5.19, 9.317, 7.961], [2.451, 5.576, 8.384], [8.099, 9.102, 5.74], [5.581, 3.956, 22.072], [4.111, 7.457, 23.459], [2.816, 2.21, 23.834], [3.998, 6.086, 19.382], [5.258, 9.207, 23.885], [6.827, 5.971, 20.293], [3.441, 3.39, 15.238], [8.11, 3.958, 21.882], [3.796, 1.211, 18.146], [6.698, 5.707, 22.363], [1.447, 2.21, 22.36], [1.955, 2.303, 20.159], [1.642, 5.611, 20.32], [6.933, 7.564, 18.165], [1.448, 9.209, 22.357], [2.509, 7.417, 19.757], [0.009, 2.207, 23.886], [0.085, 9.093, 18.362], [9.796, 3.197, 14.37], [2.816, 9.212, 23.832], [2.814, 5.713, 23.833], [4.111, 0.457, 23.462], [8.467, 3.63, 19.593], [1.485, 9.207, 20.194], [2.979, 4.096, 19.715], [1.82, 1.599, 13.726], [9.554, 0.608, 13.774], [6.869, 3.719, 18.432], [7.783, 8.468, 16.586], [2.861, 7.459, 21.875], [9.802, 3.725, 17.768], [5.256, 5.706, 23.885], [0.097, 10.141, 16.225], [8.065, 5.71, 23.839], [7.067, 2.136, 20.31], [0.204, 5.555, 17.685], [0.331, 3.959, 22.073], [3.868, 8.95, 19.448], [0.332, 7.459, 22.072], [0.009, 9.208, 23.885], [9.362, 7.458, 23.465], [1.397, 2.134, 16.425], [9.425, 5.534, 19.474], [5.509, 2.807, 14.252], [0.929, 5.385, 15.687], [7.94, 0.263, 19.707], [4.11, 3.956, 23.463], [8.111, 0.458, 21.88], [6.789, 9.156, 20.276], [8.067, 2.21, 23.84], [8.113, 7.457, 21.881], [10.135, 1.702, 17.359], [1.98, 4.657, 17.993], [6.698, 2.209, 22.365], [1.301, 7.417, 18.155], [6.386, 7.569, 15.308], [9.393, 8.958, 19.95], [2.861, 0.459, 21.876], [5.583, 0.459, 22.073], [9.364, 0.457, 23.463], [0.332, 0.458, 22.069], [1.446, 5.71, 22.359], [3.291, 1.353, 16.198], [5.258, 2.207, 23.889], [6.699, 9.208, 22.362], [2.662, 0.43, 19.633], [5.585, 7.457, 22.072], [9.361, 3.958, 23.466], [8.067, 9.211, 23.838], [8.333, 7.203, 19.688], [2.858, 3.959, 21.878], [0.008, 5.709, 23.887], [8.757, 2.615, 11.982], [6.306, 6.504, 13.546], [8.658, 9.978, 17.856], [5.512, 2.613, 18.727], [3.255, 9.923, 15.965], [10.206, 9.698, 14.636], [3.482, 5.029, 16.533], [1.023, 0.4, 18.415], [5.442, 7.579, 19.637], [9.351, 1.788, 19.306], [1.799, 5.746, 9.881], [9.401, 7.393, 17.541], [4.61, 8.143, 13.073], [1.75, 6.834, 14.402], [5.618, 2.078, 16.202], [5.575, 4.711, 14.055], [1.278, 3.406, 14.652], [7.324, 2.137, 14.016], [8.953, 8.59, 14.887], [4.625, 2.695, 20.137], [4.635, 8.694, 15.239], [4.362, 3.795, 18.015]]}, "structure_after_r2SCAN": {"cell_angstrom": [10.5, 10.5, 29.0], "elements": "O O O O O O O O O Si O O Si Si O Si Si Si O O O O O O O Si O O O O O Si O O O O O O O O O O Si Si Si O Si O O O Si O O O Si Si O O Si Si Si O Si O Si Si O O Si O Si Si O Hf O O O O O O O Hf Hf O O O Hf Hf O Hf O O O Hf Hf O Hf O O O Hf O O O O O O Hf O O O O Hf O O Hf O Hf Hf O O O O Hf O Hf O O O O O Hf O Hf Hf O Hf Hf O Hf O Hf O O O In O V O V In O In O O O O In O O In O O O In O", "tags": "1001000100101011101011011101100011011110001100100000001011101111101100002221211212211121211222111111121212112122211111221221121112222212212221221111111111111111111111", "positions_angstrom": [[0.771, 8.808, 13.797], [7.977, 2.748, 6.738], [0.426, 9.484, 7.32], [6.324, 10.141, 15.864], [2.584, 2.646, 5.61], [4.185, 0.449, 6.071], [9.515, 9.741, 5.133], [2.325, 7.859, 11.412], [2.039, 4.202, 7.636], [7.746, 1.691, 7.933], [3.263, 6.975, 15.449], [6.371, 1.012, 7.476], [2.428, 1.841, 9.216], [0.568, 9.525, 5.694], [6.267, 0.965, 18.105], [5.407, 5.436, 9.439], [1.509, 6.424, 11.356], [9.56, 9.828, 8.108], [6.979, 9.266, 9.705], [1.297, 8.131, 5.196], [8.48, 6.189, 9.979], [3.935, 2.381, 9.495], [8.597, 4.931, 5.496], [8.417, 8.297, 11.688], [7.723, 2.312, 9.407], [4.702, 2.912, 10.858], [0.085, 3.268, 6.108], [7.856, 5.977, 12.542], [5.765, 7.01, 9.667], [8.351, 9.051, 7.352], [9.152, 0.88, 7.938], [5.559, 10.349, 6.729], [8.086, 1.718, 16.281], [10.414, 6.652, 11.565], [2.138, 6.81, 7.372], [1.371, 1.814, 10.3], [9.6, 9.389, 9.646], [6.016, 2.059, 11.208], [1.925, 5.623, 12.71], [9.245, 4.48, 8.08], [2.243, 1.184, 7.762], [7.773, 6.522, 7.447], [8.803, 6.717, 11.487], [3.553, 8.874, 11.772], [9.147, 3.828, 6.572], [1.614, 5.299, 5.313], [6.613, 1.117, 16.478], [8.038, 7.598, 5.111], [1.598, 0.23, 5.36], [6.657, 4.666, 8.707], [1.607, 3.85, 6.118], [4.051, 5.562, 8.63], [10.165, 6.702, 6.476], [6.602, 9.758, 5.59], [7.627, 1.904, 10.96], [1.216, 6.734, 6.037], [4.087, 1.204, 14.134], [3.778, 2.639, 12.167], [5.56, 8.622, 9.389], [2.69, 1.112, 6.193], [8.651, 2.307, 13.555], [3.039, 10.386, 12.118], [8.286, 9.456, 10.608], [4.403, 9.079, 10.405], [3.005, 1.309, 12.902], [8.066, 5.465, 8.628], [5.046, 4.501, 10.736], [8.07, 0.386, 11.264], [8.619, 6.443, 6.074], [5.19, 9.317, 7.961], [2.451, 5.576, 8.384], [8.099, 9.102, 5.74], [5.385, 3.979, 21.846], [3.915, 7.48, 23.234], [2.62, 2.232, 23.609], [3.774, 6.453, 18.514], [5.062, 9.229, 23.659], [6.56, 6.053, 20.043], [3.25, 3.561, 15.247], [7.915, 3.981, 21.656], [3.569, 1.289, 17.982], [6.502, 5.729, 22.137], [1.251, 2.232, 22.134], [1.646, 2.296, 19.958], [1.61, 5.641, 20.096], [6.766, 7.67, 17.937], [1.252, 9.231, 22.132], [2.328, 7.463, 19.493], [-0.187, 2.229, 23.66], [-0.111, 9.129, 18.146], [9.589, 3.33, 14.327], [2.62, 9.234, 23.606], [2.619, 5.735, 23.608], [3.915, 0.479, 23.236], [8.254, 3.68, 19.362], [1.256, 9.207, 19.958], [2.661, 3.928, 19.504], [1.632, 1.792, 13.51], [9.305, 0.762, 13.713], [6.655, 3.719, 18.227], [7.617, 8.556, 16.366], [2.665, 7.481, 21.649], [9.555, 3.754, 17.597], [5.06, 5.728, 23.659], [-0.108, 10.13, 16.025], [7.87, 5.732, 23.613], [6.814, 2.176, 20.078], [-0.028, 5.584, 17.456], [0.135, 3.982, 21.847], [3.664, 9.118, 19.338], [0.136, 7.482, 21.846], [-0.186, 9.231, 23.659], [9.166, 7.481, 23.239], [1.121, 2.185, 16.218], [9.211, 5.585, 19.285], [5.22, 2.991, 14.238], [0.59, 5.526, 15.494], [7.759, 0.286, 19.499], [3.914, 3.978, 23.237], [7.915, 0.481, 21.655], [6.586, 9.195, 20.059], [7.871, 2.233, 23.614], [7.917, 7.48, 21.655], [9.893, 1.727, 17.18], [1.72, 4.626, 17.787], [6.502, 2.231, 22.139], [1.058, 7.427, 17.962], [6.178, 7.648, 15.194], [9.17, 9.013, 19.729], [2.665, 0.481, 21.65], [5.387, 0.481, 21.847], [9.168, 0.479, 23.238], [0.136, 0.481, 21.843], [1.25, 5.732, 22.133], [3.016, 1.449, 16.07], [5.062, 2.23, 23.664], [6.503, 9.23, 22.136], [2.485, 0.394, 19.441], [5.389, 7.48, 21.846], [9.165, 3.98, 23.241], [7.871, 9.233, 23.612], [8.121, 7.25, 19.482], [2.662, 3.981, 21.652], [-0.188, 5.731, 23.662], [8.559, 2.747, 11.951], [6.147, 6.618, 13.43], [8.499, 10.074, 17.639], [5.321, 2.574, 18.637], [3.007, 10.012, 15.827], [9.985, 9.78, 14.425], [3.443, 5.275, 16.624], [0.842, 0.425, 18.195], [5.24, 7.71, 19.317], [9.137, 1.824, 19.131], [1.776, 5.751, 9.865], [9.192, 7.456, 17.312], [4.49, 8.26, 12.983], [1.538, 6.949, 14.31], [5.388, 2.18, 16.137], [5.357, 4.881, 13.997], [1.104, 3.57, 14.529], [7.048, 2.329, 13.92], [8.728, 8.662, 14.629], [4.356, 2.538, 20.02], [4.426, 8.792, 15.142], [4.168, 3.848, 18.024]]}, "run_times": ["melt and quench of 2 cells with the learned potential PET-MAD, 64 runs (166 atoms): 2,128 to 5,548 s each on 4 vCPUs (AMD EPYC, Intel Xeon).", "r²SCAN relaxation, 127 runs (166 atoms): 118 to 1,987 s each on 16 vCPUs (AMD EPYC, Intel Xeon).", "HSE06 single point, 4 runs (166 atoms): 522 to 996 s each on 16 vCPUs (AMD EPYC, Intel Xeon)."]}